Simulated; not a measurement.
{"formula": "BaInBi", "space_group": "P3m1", "property": "relaxed structure and formation energy", "method": {"name": "r²SCAN+rVV10", "program": "our DFT code"}, "notes": ["A learned potential took the relaxation's first steps, and DFT finished it. No distortion of lower symmetry was looked for, except any that an order of spins or orbitals brings, so the crystal may be unstable against one.", "The values with spin–orbit coupling rest on a further run, with no atom moved. All the others leave it out. In our tests on six compounds, our DFT code and VASP differed by 0.01 eV per atom on average in the coupling's effect on the formation energy.", "The hull is built from a list of measured and predicted phases of these elements, in the same method. Most of those were relaxed by a learned potential and then loosely by DFT, which in a few left the potential's cell as it was.", "Without spin–orbit coupling, which lowers free atoms of Tl, Pb, Bi and Po, the cohesive energy is too high.", "The formation energy is relative to bcc Ba, fcc In and rhombohedral Bi.", "Our list of phases has no other structure of this formula, so none was compared.", "Its two gaps alone don't show whether spin–orbit coupling has inverted the bands.", "Without spin–orbit coupling, the gap in r²SCAN+rVV10 of a compound of Pb, Bi or Po can be far wider than the real one, as it is in PbTe and Bi₂Te₃.", "With spin–orbit coupling a gap in r²SCAN+rVV10 is usually too narrow, unless the bands are inverted, so it needn't be nearer the real one than the gap without."], "caution": "Some of these results are doubtful; see the notes after them.", "structure": {"cell": {"a": 4.881, "c": 5.402}, "sites": [["Ba", "1a", 0, 0, 0], ["In", "1b", "1/3", "2/3", 0.3742], ["Bi", "1c", "2/3", "1/3", 0.5986]], "relaxed_in": "r²SCAN+rVV10", "before_relaxation": {"source": "a calculated one from the Alexandria database", "space_group": "P3m1", "cell": {"a": 4.983, "c": 5.414}, "sites": [["Ba", "1a", 0, 0, 0], ["In", "1b", "1/3", "2/3", 0.3765], ["Bi", "1c", "2/3", "1/3", 0.6013]]}}, "values": {"formation_energy_eV_per_atom": -0.765, "energy_above_hull_meV_per_atom": 48, "cohesive_energy_eV_per_atom": 3.24, "band_gap_eV": 0.54, "gap_is_direct": false, "least_direct_gap_eV": 0.62, "density_g_per_cm3": 6.87, "volume_Å3_per_atom": 37.14, "magnetic_order": "none", "formation_energy_with_spin_orbit_eV_per_atom": -0.753, "band_gap_with_spin_orbit_eV": 0.25, "least_direct_gap_with_spin_orbit_eV": 0.3, "dimensions_of_bonding": 3, "is_polar": true, "nearest_neighbours_Å": {"In–Bi": 3.07, "Ba–In": 3.47}, "neighbours": {"Ba": "3 In at 3.47 Å and 3 Bi at 3.56 Å", "In": "3 Bi at 3.07 Å and 3 Ba at 3.47 Å", "Bi": "3 In at 3.07 Å and 3 Ba at 3.56 Å"}, "lowest_mixture_of_other_formulas": [{"formula": "Ba5In2Bi6", "space_group": "Pbam", "share_of_atoms": 0.722, "formation_energy_eV_per_atom": -0.927, "structure_is_by_analogy": true}, {"formula": "BaIn4", "space_group": "I4/mmm", "share_of_atoms": 0.278, "formation_energy_eV_per_atom": -0.516, "structure_is_from": "the Materials Project"}], "energy_above_that_mixture_meV_per_atom": 48}, "notes_on_the_results": {"notes": ["With a gap as narrow as this crystal's, r²SCAN+rVV10 can put the wrong valley lowest, as it does in Ge.", "The relaxed crystal is itself among the listed phases, one from Alexandria.", "No moments survive from a start with parallel spins.", "The band gap is indirect, from a point near k = (0.17, 0, 0.29) to a point near k = (0.08, 0.08, 0.5). At their nearest, the two edges' k-points lie 0.28 Å⁻¹ apart. The least direct gap lies at a point near k = (0.16, 0, 0.3). Here k is in the reciprocal axes of the conventional cell."], "on_the_method": {"known_error": "On compounds with a large volume per atom in our tests, it missed measured formation enthalpies by 0.06 eV per atom and volumes by 1.7% on average. Its competing phases and elements may have used any of our builds. Put on one zero, their energies agreed within 0.13 meV per atom in nine of ten, but about one magnetic run in fifty ended in another state."}}, "run_times": {"relaxation_and_ground_state": ["The learned potential PET-MAD, first guess at the structure, which DFT may not use (3 atoms): 23 s on 4 vCPUs (AMD EPYC).", "Our DFT code, r²SCAN+rVV10 single point, 2 runs (3 atoms, 5×5×5 k-mesh): 4 s and 7 s (spin-polarised) on 4 vCPUs.", "Our DFT code, r²SCAN+rVV10 relaxation, 2 runs (3 atoms, 6 steps): 11 s (180 k-points) and 20 s (448 k-points) on 4 vCPUs.", "Our DFT code, r²SCAN+rVV10 single point with band energies, 5 runs (3 atoms, 243 k-points): from 4 s (bands at 11 k-points) to 13 s (bands at 132 k-points) on 4 vCPUs, summing to 40 s.", "Our DFT code, r²SCAN+rVV10+SOC single point with band energies, 2 runs (3 atoms, 5×5×5 k-mesh): 8 s (bands at 11 k-points) and 68 s (with a search for the band edges over many further k-points) on 4 vCPUs (Intel Xeon).", "Together these used 12 vCPU-minutes."]}}